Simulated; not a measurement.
{"formula": "Rb2AmCl6", "space_group": "I4/m", "property": "magnetic ground state among collinear orders", "method": {"name": "r²SCAN+rVV10", "program": "dft", "known_error": "On compounds of Ce, Yb and the actinides in our tests, it told rightly whether a magnet has a net moment or is an antiferromagnet in 29 of 41, and gave moments to 30 of 43 that have no magnetic order."}, "notes": ["The moments are spins alone, and a site's is that within a sphere whose radius is about 0.4 of its atom's shortest bond.", "A label such as Cl2 counts that element's sites, in the structure's order.", "The values with spin–orbit coupling rest on a further run, with no atom moved and the spins started along c. All the others leave it out.", "Nearly all the compounds of Am from which the hull is built are copies of like elements' compounds, so a missing competing phase is likelier than usual.", "A partly filled 5f shell has several states in r²SCAN, and a calculation can end in one that is up to 0.1 eV per atom above the lowest, with another gap and another ranking of the magnetic orders. An order of the 5f electrons can distort a crystal far more here than it really does: in our tests it strained a cubic one by 3.5%. In our tests against measurement, r²SCAN bound trivalent americium too weakly, by about 0.8 eV for each Am atom, and tetravalent by 0.4. So it can make americium divalent where it really isn't.", "The moments on americium are the spins alone, without the orbital moment, which opposes the spin and is usually as large or larger. The real moments on americium, and their order, may be quite different, or they may vanish.", "r²SCAN puts the filled 5f levels of americium too high and the empty ones too low, so the real gap may be much wider than r²SCAN's, as it was by 1.5 to 2 eV in our tests of three dioxides.", "The ground state's band edges weren't searched for again with spin–orbit coupling, so its gap with that may be too wide. The ground state's two gaps alone don't show whether spin–orbit coupling has inverted the bands.", "With spin–orbit coupling a gap in r²SCAN+rVV10 is usually too narrow, unless the bands are inverted, so it needn't be nearer the real one than the gap without."], "caution": "Some of these results are doubtful; see the notes after them.", "structure": {"cell": {"a": 7.049, "c": 10.832}, "sites": [["Rb", "4d", 0, 0.5, 0.25], ["Am", "2a", 0, 0, 0], ["Cl", "4e", 0, 0, 0.2443], ["Cl", "8h", 0.2102, 0.2963, 0]], "relaxed_in": "r²SCAN+rVV10", "starting_structure": "a guess, made by putting other elements into another crystal's structure, with its cell estimated from like compounds, by learned potentials and a fit to DFT's volumes"}, "values": {"magnetic_order": "antiferromagnetic", "net_moment_μB_per_formula_unit": 0.0, "site_moments_μB": {"Am": [5.07, -5.07], "Cl2": [0.08, -0.08]}, "with_spin_orbit": {"sizes_of_spin_moments_μB": {"Am": 4.81}}, "without_it_on_the_same_k_points": {"sizes_of_spin_moments_μB": {"Am": 5.07}}}, "ground_state": {"method": "r²SCAN+rVV10", "program": "dft", "energy_above_hull_meV_per_atom": 14}, "notes_on_the_results": {"notes": ["By their coarse meshes of k-points, the list's energies can be several meV off.", "The crystal's relaxation began in space group C2/m with 9 atoms in the primitive cell, and ended within 0.03 Å of the higher symmetry of space group I4/m.", "Spins are opposed in half of the Am–Am pairs at 7.05 Å and in 1/4 at 7.36 Å. The spins form (110) layers 5.0 Å apart, two up and two down. With its spins parallel, the net moment is 5.00 μB per formula unit, which counts the spin outside the spheres too.", "This is the lowest state found from 12 collinear starts. The list's distances and energies, per Am, are from rougher runs with fewer k-points, on one structure from earlier in the search, far from the final one. With the two compared states relaxed and with the full k-points, this state lies 16.3 meV per Am below parallel spins."]}}